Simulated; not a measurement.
{"formula": "Co3Rh2", "space_group": "Immm", "property": "plasma frequency and Fermi velocity", "method": {"name": "r²SCAN", "program": "The DFT code and BoltzTraP2 26.3.1", "known_error": "In our tests on 28 metals, its plasma frequencies missed the measured ones by 13% in the median and were mostly too high, most of all in the magnets Fe and FeSn, at 1.7 and 2.6 times the measured."}, "notes": ["BoltzTraP2 interpolated the bands from 1296 irreducible k-points. The sums over the Fermi surface are at 300 K, without spin–orbit coupling. The plasma frequency is Drude's, unscreened. All electrons are taken to have one mean free path λ, which isn't calculated. Correlations that make electrons heavier are left out.", "These are the figures of the magnetic order that is given, and can change much with that order.", "The remaining notes are on the crystal's structure and ground state.", "r²SCAN puts the magnetic metals Cr, Fe and Co too low in energy beside many of their compounds, so one that has been made can seem unstable, most of all where that element is among its competing phases.", "r²SCAN can give a metal moments that are too large, or that the real one lacks, and can choose the wrong order."], "caution": "The crystal's structure or ground state is in some doubt; see the notes after the results.", "values": {"plasma_frequency_eV": 6.05, "rms_fermi_velocity_1e5_m_per_s": 5.01, "resistivity_times_mean_free_path_1e-16_ohm_m2": 8.16, "lowest_plasma_frequency_eV": 5.33, "highest_plasma_frequency_eV": 6.66, "resistivity_times_mean_free_path_along_best_axis_1e-16_ohm_m2": 6.35, "resistivity_times_mean_free_path_along_worst_axis_1e-16_ohm_m2": 10.3, "spin_polarisation_of_current_percent": 25}, "structure": {"cell": {"a": 2.66, "b": 3.534, "c": 13.174}, "sites": [["Co", "2a", 0, 0, 0], ["Co", "4i", 0, 0, 0.2027], ["Rh", "4i", 0, 0, 0.3962]], "relaxed_in": "r²SCAN", "starting_structure": "a calculated one from the Alexandria database"}, "ground_state": {"method": "r²SCAN", "program": "dft", "energy_above_hull_meV_per_atom": 44, "magnetic_order": "ferromagnetic"}, "notes_on_the_results": {"notes": ["The plasma frequency is 6.66 eV along a, 6.07 along b and 5.33 along c, with a root mean square of 6.05.", "The resistivity times λ is 6.35 × 10⁻¹⁶ Ω m² along a, 8.81 along b and 10.3 along c, with a harmonic mean of 8.16.", "The mean plasma frequency is 4.79 eV for the majority spin and 3.69 eV for the minority spin, which add in squares. In these sums the two spins have 0.18 and 0.51 states per eV and atom, with root-mean-square velocities of 7.85 and 3.54 × 10⁵ m/s. With one relaxation time, the current's spin polarisation is 25%, in favour of the majority spin.", "The remaining notes are on the crystal's structure and ground state.", "The ground state leaves out spin–orbit coupling, which is strong on Rh, and can change or remove the moments, and with them the order and any gap."]}, "run_times": {"this_property": ["r²SCAN single point with band energies, 6 runs (5 atoms, 1,620 k-points, spin-polarised): from 9 s (bands at 648 k-points) to 28 s (bands at 507 k-points) on 16 vCPUs, summing to 1.9 min.", "BoltzTraP2, band interpolation and Boltzmann transport, 3 runs (5 atoms): from 23 s (16 bands, 229 irreducible k-points) to 27 s (17 bands, 507 irreducible k-points) on 4 vCPUs (AMD EPYC), summing to 76 s.", "Together these used 35 vCPU-minutes."]}}